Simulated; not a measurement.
{"formula": "ZnGe14Si17", "space_group": "Pm", "property": "Bader charges", "method": {"name": "r²SCAN, with Bader's analysis of the density", "program": "our DFT code", "known_error": "In our tests on over 100 crystals, our DFT code's and VASP's mean charges of an element differed by 0.01 e in the median, and by about 0.3 e at most, in perchlorates, where our DFT code's match a calculation with all the electrons."}, "notes": ["Sites are numbered by element in the order of the structure's list, and are given only where an element's atoms differ by 0.05 e or more.", "A Bader charge is not an oxidation state: in a salt it's usually smaller, and in an alloy it also counts how the atoms share the space.", "Our own script averages the atoms' charges, and gives any maximum of the density on a bond between two like atoms of a non-metal or metalloid to those atoms.", "Electrons between the atoms, as in an electride, count as an atom's unless the density has a maximum there."], "structure": {"cell": {"a": 5.552, "b": 3.902, "c": 31.428, "beta": 90.04}, "sites": [["Zn", "1a", -0.0014, 0, -0.0004], ["Ge", "1a", 0.0101, 0, 0.8734], ["Ge", "1a", 0.0188, 0, 0.1267], ["Ge", "1a", 0.0219, 0, 0.3772], ["Ge", "1a", 0.7725, 0, 0.3127], ["Ge", "1a", 0.774, 0, 0.5631], ["Ge", "1b", 0.2617, 0.5, 0.2489], ["Ge", "1b", 0.2628, 0.5, 0.4989], ["Ge", "1b", 0.2639, 0.5, 0.7474], ["Ge", "1b", 0.2719, 0.5, 0.8749], ["Ge", "1b", 0.2768, 0.5, 0.9995], ["Ge", "1b", 0.5111, 0.5, 0.3134], ["Ge", "1b", 0.5116, 0.5, 0.5634], ["Ge", "1b", 0.5246, 0.5, 0.0644], ["Ge", "1b", 0.5226, 0.5, 0.8108], ["Si", "1a", 0.0118, 0, 0.7477], ["Si", "1a", 0.0107, 0, 0.2491], ["Si", "1a", 0.0119, 0, 0.4994], ["Si", "1a", 0.0213, 0, 0.6261], ["Si", "1a", 0.7643, 0, 0.9359], ["Si", "1a", 0.7617, 0, 0.1886], ["Si", "1a", 0.7633, 0, 0.4386], ["Si", "1a", 0.7649, 0, 0.6863], ["Si", "1a", 0.7733, 0, 0.0639], ["Si", "1a", 0.7732, 0, 0.8095], ["Si", "1b", 0.2643, 0.5, 0.626], ["Si", "1b", 0.2695, 0.5, 0.1266], ["Si", "1b", 0.2727, 0.5, 0.3769], ["Si", "1b", 0.5199, 0.5, 0.1872], ["Si", "1b", 0.5211, 0.5, 0.6858], ["Si", "1b", 0.5216, 0.5, 0.4375], ["Si", "1b", 0.5272, 0.5, 0.937]], "relaxed_in": "r²SCAN", "starting_structure": "a calculated one from the Open Quantum Materials Database"}, "values": {"mean_charges_e": {"Zn": 0.15, "Ge": -0.2, "Si": 0.16}, "charges_of_unlike_sites_e": {"Ge1": -0.2, "Ge2": -0.36, "Ge3": -0.27, "Ge4": -0.09, "Ge5": -0.18, "Ge6": -0.27, "Ge7": -0.27, "Ge8": -0.27, "Ge9": -0.08, "Ge10": -0.15, "Ge11": -0.09, "Ge12": -0.1, "Ge13": -0.28, "Ge14": -0.18, "Si1": 0.17, "Si2": 0.26, "Si3": 0.26, "Si4": 0.08, "Si5": 0.11, "Si6": 0.1, "Si7": 0.1, "Si8": 0.02, "Si9": 0.26, "Si10": 0.27, "Si11": 0.1, "Si12": 0.26, "Si13": 0.27, "Si14": 0.09, "Si15": 0.08, "Si16": 0.1, "Si17": 0.12}, "mean_basin_volumes_Å3": {"Zn": 18.4, "Ge": 23.0, "Si": 20.1}}, "ground_state": {"method": "r²SCAN", "program": "our DFT code", "energy_above_hull_meV_per_atom": 52, "magnetic_order": "none"}, "run_times": {"this_property": ["Our DFT code, r²SCAN single point with Bader charges (32 atoms, 140 k-points): 63 s on 16 vCPUs (AMD EPYC)."]}}